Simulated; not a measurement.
{"formula": "LaIr2", "space_group": "Fd-3m", "property": "relaxed structure and ground state", "method": {"name": "PBEsol", "program": "dft", "in_general": "The crystal is relaxed with density functional theory in a plane-wave PAW code, using PBEsol, a GGA functional, with spin. DFT starts from a learned potential's guess (PET-MAD or PET-OMat) where that lies near the starting structure, and from the starting structure too where the guess goes far. A few collinear magnetic orders are tried wherever a moment survives, and the relaxation keeps the starting symmetry unless such an order lowers it. All this is at 0 K, for perfectly ordered crystals, without zero-point energy, spin–orbit coupling, a Hubbard U or long-range dispersion forces."}, "values": {"volume_Å3_per_atom": 18.57, "density_g_per_cm3": 15.6, "formation_energy_eV_per_atom": -0.686, "band_gap_eV": 0.0, "magnetic_order": "none"}, "structure": {"origin_choice": 2, "cell": {"a": 7.638}, "sites": [["La", "8a", 0.125, 0.125, 0.125], ["Ir", "16d", 0.5, 0.5, 0.5]], "relaxed_in": "PBEsol", "starting_structure": "a measured one from the Crystallography Open Database", "before_relaxation": {"space_group": "Fd-3m", "origin_choice": 2, "cell": {"a": 7.686}, "sites": [["La", "8a", 0.125, 0.125, 0.125], ["Ir", "16d", 0.5, 0.5, 0.5]]}}, "measured": ["Measured at an unlisted temperature: a = 7.686 Å (Compton and Matthias, Acta Crystallographica 12, 651, 1959; COD 2310884). The relaxed volume is 1.9% smaller."], "notes_on_the_results": {"notes": ["Relaxed LaIr₂: space group Fd-3m, 6 atoms in the primitive cell, 18.57 Å³ per atom, 15.60 g/cm³", "Neighbours: La has 12 Ir at 3.17 Å and 4 La at 3.31 Å. Ir has 6 Ir at 2.70 Å and 6 La at 3.17 Å [icosahedron].", "Formation energy: −0.686 eV per atom, from double hcp La (space group P6_3/mmc) and fcc Ir (space group Fm-3m).", "Magnetism: no moments. No lower state came from starting with parallel spins.", "Band gap (PBEsol): none, so it is a metal. The density of states at the Fermi level, averaged over about 0.1 eV, is 0.35 per eV per atom."]}, "run_times": {"this_calculation": ["PBEsol single point, 5 runs (6 atoms): from 5 s (7×7×7 k-mesh, light settings) to 8 s (5×5×5 k-mesh, spin-polarised) on 4 vCPUs (AMD EPYC), summing to 33 s.", "PBEsol relaxation (6 atoms, 7×7×7 k-mesh, 5 steps): 9 s on 4 vCPUs (AMD EPYC).", "PBEsol single point with band energies (6 atoms, 432 k-points, bands at 72 k-points): 12 s on 4 vCPUs (AMD EPYC).", "Together these used 3.6 vCPU-minutes."]}}